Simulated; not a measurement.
{"formula": "Sr3Ru2O9", "space_group": "P-1", "property": "vacancy", "of": {"defect": "Sr vacancy", "charge": 0}, "method": {"name": "r²SCAN supercell, relaxed in a fixed cell", "program": "dft", "known_error": "In 25 pure metals the vacancy's energy was 0.3 eV from the measured one on average and up to 1.1 eV off, and five vacancies other than O's in compounds with a gap were 0.2 to 1.1 eV too low; no alloy or metallic compound was checked, and of magnetic compounds only two oxides, whose O vacancies were 0.3 and 0.9 eV too high."}, "notes": ["Only the neutral defect was calculated, though in a crystal with a gap a charged one may cost less.", "An element's sites are numbered in the order in which the structure lists them.", "The remaining notes are on the crystal's structure and ground state.", "r²SCAN can choose the wrong magnetic order, or give one to a crystal that really has none."], "caution": "Some of these results are doubtful; see the notes after them.", "structure": {"cell": {"a": 6.968, "b": 8.129, "c": 14.151, "alpha": 80.18, "beta": 85.46, "gamma": 81.07}, "sites": [["Sr", "2i", 0.0987, 0.2679, 0.1967], ["Sr", "2i", 0.1106, 0.2461, 0.6912], ["Sr", "2i", 0.2526, 0.0171, 0.4409], ["Sr", "2i", 0.2593, 0.0337, 0.9435], ["Sr", "2i", 0.3869, 0.5115, 0.3785], ["Sr", "2i", 0.394, 0.5069, 0.8783], ["Ru", "2i", 0.1404, 0.6523, 0.5819], ["Ru", "2i", 0.1435, 0.658, 0.077], ["Ru", "2i", 0.3447, 0.8404, 0.1852], ["Ru", "2i", 0.3467, 0.8442, 0.6829], ["O", "2i", 0.0293, 0.7489, 0.4734], ["O", "2i", 0.039, 0.7675, 0.968], ["O", "2i", 0.0398, 0.4493, 0.3418], ["O", "2i", 0.0623, 0.8574, 0.1417], ["O", "2i", 0.0635, 0.8711, 0.6399], ["O", "2i", 0.0693, 0.4395, 0.8701], ["O", "2i", 0.2629, 0.8475, 0.3087], ["O", "2i", 0.2678, 0.883, 0.8003], ["O", "2i", 0.2752, 0.4487, 0.5518], ["O", "2i", 0.2829, 0.4582, 0.0574], ["O", "2i", 0.2902, 0.6059, 0.2041], ["O", "2i", 0.2978, 0.6114, 0.7087], ["O", "2i", 0.3571, 0.0477, 0.1194], ["O", "2i", 0.3768, 0.0406, 0.6058], ["O", "2i", 0.3807, 0.751, 0.5502], ["O", "2i", 0.3879, 0.223, 0.3004], ["O", "2i", 0.3933, 0.7693, 0.0487], ["O", "2i", 0.3954, 0.2254, 0.7927]], "relaxed_in": "r²SCAN", "starting_structure": "a calculated one from the Alexandria database"}, "values": {"formation_energy_with_its_atom_put_in_its_element_eV": null, "element_as": null, "change_of_net_moment_muB": null}, "ground_state": {"method": "r²SCAN", "program": "dft", "energy_above_hull_meV_per_atom": 19, "magnetic_order": "ferrimagnetic"}, "notes_on_the_results": {"notes": ["Those differ slightly, which adds to the error of any difference between the runs, and can by itself fail a check.", "Its energy isn't settled. Of the 70 atoms over 5.0 Å away, it moves 3 by more than the 0.5 Å that is allowed. The largest such move is O's 0.74 Å, so the supercell may be too small for it, or the crystal unstable. In a supercell of 112 atoms that repeats every 9.9 Å, the calculation gave 7.51 eV for the vacancy on Sr6, against fcc Sr (space group Fm-3m, ferromagnetic in r²SCAN, unlike the real metal; the moments lower that metal by about 8 meV per Sr atom). Relaxed again without the vacancy, the supercell stays 0.16 eV above the undistorted crystal, so the vacancy is set against the undistorted one, with only 0.05 eV taken off for that. A lone vacancy's energy in this crystal may be very different, so nothing here counts as a value. A learned potential (PET-OMat) gave DFT its first guess. 12 further starting structures for DFT, on three of the sites, had a new bond between two of the vacancy's anions. Those gave no clearly lower form.", "The remaining notes are on the crystal's structure and ground state.", "The crystal's relaxation began in space group R-3c with 28 atoms in the primitive cell, and didn't keep that symmetry.", "Its opposed Ru moments are equal, as in an antiferromagnet, and it counts as ferrimagnetic only because no symmetry relates their sites.", "Against the structure on which the magnetic orders were first compared, the lowest one's relaxation strains the crystal by up to 9.2% and shifts atoms by up to 0.59 Å.", "Without a U, the gap in r²SCAN of a compound with moments on an open d shell can be several times too narrow.", "The ground state leaves out spin–orbit coupling, which is strong on Ru, and can change or remove the moments, and with them the order and any gap."]}, "run_times": {"this_property": ["The learned potential PET-OMat, relaxations of a supercell with a vacancy (111 atoms, 6 defect positions): 13 min on 16 vCPUs (AMD EPYC).", "r²SCAN relaxation in a fixed cell (111 atoms, 8 k-points, spin-polarised, 26 steps): 2.4 h on 16 vCPUs (Intel Xeon).", "r²SCAN relaxation in a fixed cell, 29 runs (8 k-points, spin-polarised): from 3.4 min (112 atoms, 10 steps) to 29 min (111 atoms, 28 steps) on 16 vCPUs, summing to 5.6 h.", "r²SCAN single point, 19 runs (spin-polarised): from 41 s (56 atoms, 16 k-points) to 13 min (111 atoms, 32 k-points) on 16 vCPUs (Intel Xeon), summing to 80 min.", "Together these used 153 vCPU-hours.", "Its runs, timed or not, include those on the perfect crystal, but not any shared ones behind its element's energy."]}}